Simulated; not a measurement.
{"material": "amorphous SiO₂/largely crystalline HfO₂ with an oxide layer of 75% W and 25% Pb", "family": "dipole layers between amorphous silica and largely crystalline hafnia", "design": {"dopant": "Pb", "codopant": "W", "share": 75}, "added_cations_1e14_per_cm2": {"Pb": 1.81, "W": 5.44}, "method": "Learned potentials made this structure. NEP89 quenched the two films, and PET-MAD relaxed them, and then, with every mass set to 25 u, melted the middle of the stack at 5000 K, held it at 3200 K for 4.5 ps, cooled it to 1400 K in 9 ps and then to 100 K, and relaxed it. r²SCAN at 500 eV (PAW, Γ point, dipole correction) then relaxed it for up to 12 steps, towards 0.12 eV/Å. Atoms tagged 0 stayed where the potentials put them, and those tagged 2 moved as one body. The undoped stacks' and crystalline oxides' values were calculated beforehand in the DFT code, with the same PAW files. A threshold shift is the vacuum step of a blank, which is the same stack with a layer of HfO₂, less this stack's.", "check_against_measurements": "This method missed its check: for six elements, differences between mean shifts were 0.32 V off, where 0.25 was allowed and predicting no change gives 0.44. That supports a large change's direction, and not its size. The other quantities are unchecked. No measured shift was compared for Pb. No measured shift was compared for W.", "limits": "There is no silicon channel, gate metal or fixed charge, and the layer was put at the interface by hand. The potentials have no explicit long-range electrostatics. PET-MAD's energies favour large dipoles more than r²SCAN's do, so it probably exaggerates differences between layers. The slab's free faces can set its gap. The melt's height is fixed by an assumed volume for each oxide, which the added thickness mostly repeats.", "note": "This is one small glass. Its step scatters from glass to glass by 0.6 to 1.2 V, depending on the layer, so only the mean of many is a prediction. A state's shares are as the DFT code divides it among the atoms, and another division would give other shares.", "zero_of_the_shifts": "The blank only adds HfO₂ to HfO₂, which should shift nothing, yet its vacuum step lies 0.26 ± 0.05 V from that of the stack with no layer, for an unknown cause. So the zero of these shifts is unsure by about that much, and those from the blank were mostly more negative than the measured ones.", "threshold_shift_of_all_cells_V": {"mean": -0.523, "standard_error": 0.065, "cells": 128, "mean_from_the_stack_with_no_layer": -0.258}, "r2SCAN": {"vacuum_step_hafnia_less_silica_eV": -1.46, "slab_gap_eV": 3.063, "highest_filled_state_shares": {"O": 0.95, "Si": 0.0, "Hf": 0.04, "W": 0.0, "Pb": 0.01}, "lowest_empty_state_shares": {"O": 0.37, "Si": 0.0, "Hf": 0.06, "W": 0.57, "Pb": 0.0}, "threshold_shift_V": 0.17, "largest_force_left_eV_per_angstrom": 0.091, "dopants": {"Pb": {"effective_coordination_number": 3.7, "oxygen_bond_angstrom": 2.383, "share_of_its_oxygens_on_Si": 0.0, "share_of_its_oxygens_on_Hf": 0.5}, "W": {"effective_coordination_number": 4.6, "oxygen_bond_angstrom": 1.839, "share_of_its_oxygens_on_Si": 0.04, "share_of_its_oxygens_on_Hf": 0.58}}, "Si_O_Si_bridges": 47, "oxygens_on_one_Si": 2, "O_O_bonds": 0}, "structure_from_the_learned_potentials": {"cell_angstrom": [10.5, 10.5, 31.0], "elements": "O Si O Si O O O Si Si Si Si O O O O O O O Si O O O O O O O O Si Si O O O Si Si Si Si O O O O O Si O Si Si O O Si O O O Si Si Si O O Si O O O O O O O O O O Si Si O O Si O O O Hf Hf O O O O Hf Hf O O Hf O O O Hf Hf O Hf O O O O O O Hf Hf Hf O Hf Hf O O O O O O O O O Hf Hf Hf O O O O Hf Hf O O O Hf O O Hf O Hf Hf O Hf O O O O Hf O O O O O O O W O O W Pb O W W O O W O O O O W O O O O O O O O Pb", "tags": "0001110010001000011100110010001011000011000011100001111111001111101111101221112211222212211111211122221112111111111222212222221111212121221222221111111111111111111111111111", "positions_angstrom": [[5.39, 8.342, 6.066], [2.246, 3.444, 6.15], [2.34, 6.485, 8.134], [2.358, 8.967, 11.754], [9.094, 5.168, 10.934], [6.156, 9.269, 13.006], [1.194, 2.421, 5.432], [0.856, 8.887, 6.648], [7.796, 4.377, 10.346], [4.861, 2.137, 6.764], [2.404, 6.354, 6.505], [0.125, 1.775, 7.757], [9.627, 9.507, 10.591], [1.341, 10.381, 6.211], [5.27, 7.155, 8.382], [6.27, 3.005, 6.776], [5.158, 4.375, 8.625], [3.277, 3.684, 10.165], [1.651, 1.345, 11.46], [5.596, 6.758, 12.739], [3.773, 2.955, 5.857], [7.704, 4.504, 8.66], [8.807, 9.82, 13.051], [3.983, 4.723, 12.398], [3.962, 6.274, 6.136], [1.108, 8.76, 8.246], [2.395, 8.084, 10.392], [6.443, 4.4, 7.629], [5.823, 9.786, 6.68], [7.312, 9.922, 6.091], [7.299, 0.265, 10.389], [1.628, 7.661, 5.91], [5.572, 5.147, 12.573], [6.91, 1.671, 11.089], [0.986, 2.712, 8.737], [5.941, 8.342, 9.237], [6.418, 5.698, 6.637], [5.719, 9.681, 8.308], [2.629, 0.053, 11.498], [0.863, 8.883, 12.434], [4.353, 1.982, 8.316], [0.433, 1.247, 6.254], [5.031, 0.62, 6.206], [8.786, 10.09, 6.644], [10.111, 9.882, 12.093], [5.234, 8.432, 10.676], [3.588, 8.475, 12.686], [1.553, 7.498, 9.148], [9.752, 8.802, 6.38], [9.444, 0.815, 5.792], [1.853, 4.984, 5.815], [2.732, 4.032, 11.649], [0.138, 5.159, 10.411], [5.15, 8.224, 12.285], [6.946, 2.584, 16.0], [2.268, 2.6, 12.29], [7.298, 10.333, 13.382], [5.488, 2.295, 10.592], [0.121, 3.906, 9.385], [8.699, 10.322, 8.259], [7.548, 8.288, 9.498], [6.477, 4.865, 11.205], [6.148, 4.449, 13.905], [0.333, 6.612, 9.732], [1.475, 1.729, 9.911], [2.088, 3.343, 7.749], [1.375, 4.942, 11.478], [8.317, 9.72, 9.681], [4.59, 3.089, 9.464], [0.225, 0.895, 12.118], [6.951, 1.266, 12.68], [5.295, 6.881, 6.78], [3.543, 7.62, 21.754], [7.788, 0.567, 25.564], [7.459, 9.317, 23.75], [4.741, 5.86, 21.462], [7.343, 0.625, 20.097], [0.733, 7.574, 21.902], [10.228, 0.572, 25.513], [4.931, 9.323, 23.554], [3.465, 9.237, 19.763], [2.224, 4.154, 20.136], [1.097, 4.067, 24.039], [2.536, 4.065, 25.566], [4.978, 7.571, 25.512], [8.933, 5.817, 25.139], [8.621, 2.335, 19.723], [7.787, 4.067, 25.568], [2.21, 2.317, 23.751], [9.989, 2.299, 21.407], [6.089, 4.514, 15.912], [6.088, 2.314, 19.987], [7.308, 4.006, 20.202], [6.13, 9.253, 19.943], [2.537, 0.566, 25.565], [4.794, 1.048, 15.538], [0.91, 5.872, 20.001], [7.048, 4.423, 18.08], [7.46, 2.318, 23.752], [3.682, 5.816, 25.14], [3.683, 9.315, 25.139], [6.347, 4.068, 24.04], [2.401, 3.155, 15.419], [9.989, 5.691, 21.388], [10.013, 9.394, 21.424], [2.209, 9.317, 23.751], [3.592, 4.115, 21.692], [6.106, 7.694, 21.887], [7.492, 0.765, 17.898], [0.849, 4.016, 21.806], [5.297, 10.3, 17.6], [6.066, 4.062, 21.879], [6.086, 0.521, 21.842], [2.118, 7.812, 18.125], [4.653, 2.328, 21.43], [1.096, 0.567, 24.04], [8.933, 2.317, 25.141], [10.228, 4.072, 25.509], [10.182, 2.324, 23.555], [8.703, 7.371, 21.334], [7.788, 7.567, 25.565], [1.097, 7.567, 24.037], [8.933, 9.317, 25.14], [2.537, 7.565, 25.563], [10.181, 9.326, 23.553], [10.181, 5.826, 23.554], [4.7, 9.345, 21.48], [0.902, 9.34, 20.014], [0.806, 0.604, 21.866], [2.104, 7.546, 20.287], [2.21, 5.815, 23.751], [2.172, 0.611, 19.957], [6.347, 7.567, 24.039], [3.539, 0.535, 21.556], [6.346, 0.566, 24.039], [2.51, 0.264, 17.966], [7.46, 5.816, 23.753], [10.228, 7.572, 25.51], [3.407, 5.876, 19.936], [3.682, 2.316, 25.141], [4.932, 2.322, 23.557], [4.977, 4.071, 25.512], [4.978, 0.568, 25.511], [4.931, 5.825, 23.555], [4.359, 5.526, 15.78], [7.66, 5.82, 16.109], [10.013, 6.772, 17.358], [7.289, 7.766, 20.15], [4.86, 7.614, 18.044], [1.823, 5.9, 15.88], [1.102, 7.31, 16.693], [2.48, 0.555, 15.653], [8.785, 0.638, 21.582], [3.973, 9.068, 17.788], [8.577, 5.442, 17.652], [2.184, 4.258, 18.056], [8.929, 5.262, 19.554], [6.383, 0.916, 16.34], [0.74, 2.206, 19.754], [9.627, 4.102, 17.169], [8.524, 9.332, 19.96], [7.714, 7.247, 18.516], [3.121, 4.306, 16.507], [8.776, 4.014, 21.685], [4.613, 3.411, 17.015], [0.739, 8.606, 15.62], [3.28, 2.388, 19.899], [3.422, 8.928, 16.1], [7.296, 10.484, 15.034], [6.414, 5.972, 20.232], [8.006, 2.796, 10.707], [9.818, 1.917, 17.821]]}, "structure_after_r2SCAN": {"cell_angstrom": [10.5, 10.5, 31.0], "elements": "O Si O Si O O O Si Si Si Si O O O O O O O Si O O O O O O O O Si Si O O O Si Si Si Si O O O O O Si O Si Si O O Si O O O Si Si Si O O Si O O O O O O O O O O Si Si O O Si O O O Hf Hf O O O O Hf Hf O O Hf O O O Hf Hf O Hf O O O O O O Hf Hf Hf O Hf Hf O O O O O O O O O Hf Hf Hf O O O O Hf Hf O O O Hf O O Hf O Hf Hf O Hf O O O O Hf O O O O O O O W O O W Pb O W W O O W O O O O W O O O O O O O O Pb", "tags": "0001110010001000011100110010001011000011000011100001111111001111101111101221112211222212211111211122221112111111111222212222221111212121221222221111111111111111111111111111", "positions_angstrom": [[5.39, 8.342, 6.066], [2.246, 3.444, 6.15], [2.34, 6.485, 8.134], [2.352, 8.966, 11.746], [9.091, 5.177, 10.931], [6.139, 9.334, 13.004], [1.194, 2.421, 5.432], [0.856, 8.887, 6.648], [7.801, 4.396, 10.323], [4.861, 2.137, 6.764], [2.404, 6.354, 6.505], [0.125, 1.775, 7.757], [9.615, 9.554, 10.598], [1.341, 10.381, 6.211], [5.27, 7.155, 8.382], [6.27, 3.005, 6.776], [5.158, 4.375, 8.625], [3.25, 3.688, 10.134], [1.664, 1.346, 11.454], [5.629, 6.825, 12.637], [3.773, 2.955, 5.857], [7.704, 4.504, 8.66], [8.793, 9.858, 13.05], [3.976, 4.797, 12.314], [3.962, 6.274, 6.136], [1.108, 8.76, 8.246], [2.398, 8.076, 10.389], [6.443, 4.4, 7.629], [5.823, 9.786, 6.68], [7.312, 9.922, 6.091], [7.278, 0.292, 10.355], [1.628, 7.661, 5.91], [5.564, 5.226, 12.443], [6.899, 1.699, 11.049], [0.986, 2.712, 8.737], [5.941, 8.342, 9.237], [6.418, 5.698, 6.637], [5.719, 9.681, 8.308], [2.632, 0.05, 11.488], [0.848, 8.873, 12.401], [4.353, 1.982, 8.316], [0.433, 1.247, 6.254], [5.031, 0.62, 6.206], [8.786, 10.09, 6.644], [10.108, 9.901, 12.102], [5.212, 8.51, 10.655], [3.58, 8.483, 12.679], [1.553, 7.498, 9.148], [9.752, 8.802, 6.38], [9.444, 0.815, 5.792], [1.853, 4.984, 5.815], [2.727, 4.05, 11.622], [0.129, 5.162, 10.406], [5.143, 8.293, 12.26], [6.958, 2.995, 15.836], [2.311, 2.599, 12.269], [7.287, 10.403, 13.351], [5.47, 2.326, 10.588], [0.121, 3.906, 9.385], [8.699, 10.322, 8.259], [7.546, 8.295, 9.513], [6.457, 4.92, 11.094], [6.163, 4.529, 13.75], [0.33, 6.612, 9.723], [1.47, 1.727, 9.91], [2.088, 3.343, 7.749], [1.354, 4.931, 11.478], [8.306, 9.736, 9.682], [4.575, 3.098, 9.453], [0.253, 0.904, 12.148], [6.95, 1.321, 12.631], [5.295, 6.881, 6.78], [3.467, 8.196, 21.376], [7.709, 1.149, 25.168], [7.381, 9.899, 23.355], [4.668, 6.434, 21.071], [7.288, 1.193, 19.749], [0.66, 8.156, 21.508], [10.15, 1.154, 25.118], [4.852, 9.905, 23.159], [3.38, 9.798, 19.391], [2.163, 4.744, 19.73], [1.019, 4.649, 23.644], [2.458, 4.648, 25.17], [4.899, 8.153, 25.117], [8.855, 6.399, 24.744], [8.553, 2.922, 19.344], [7.709, 4.649, 25.172], [2.132, 2.899, 23.356], [9.929, 2.886, 21.009], [6.042, 4.922, 15.691], [6.027, 2.892, 19.612], [7.248, 4.579, 19.831], [6.061, 9.795, 19.556], [2.459, 1.148, 25.17], [4.818, 1.521, 15.172], [0.847, 6.46, 19.606], [6.987, 4.979, 17.728], [7.381, 2.9, 23.357], [3.604, 6.398, 24.745], [3.604, 9.897, 24.744], [6.269, 4.65, 23.645], [2.275, 3.818, 14.978], [9.923, 6.263, 20.991], [9.952, 9.974, 21.041], [2.131, 9.899, 23.356], [3.518, 4.696, 21.29], [6.035, 8.266, 21.502], [7.444, 1.177, 17.649], [0.787, 4.589, 21.396], [5.144, 10.946, 17.363], [5.988, 4.646, 21.489], [6.002, 1.093, 21.459], [2.039, 8.409, 17.735], [4.578, 2.906, 21.03], [1.018, 1.149, 23.644], [8.855, 2.899, 24.746], [10.15, 4.654, 25.114], [10.104, 2.906, 23.16], [8.628, 7.916, 20.95], [7.71, 8.149, 25.169], [1.019, 8.149, 23.642], [8.854, 9.899, 24.744], [2.459, 8.147, 25.168], [10.103, 9.908, 23.158], [10.102, 6.408, 23.159], [4.628, 9.919, 21.091], [0.828, 9.919, 19.627], [0.746, 1.192, 21.466], [2.032, 8.126, 19.914], [2.131, 6.398, 23.355], [2.095, 1.195, 19.562], [6.268, 8.149, 23.644], [3.469, 1.11, 21.147], [6.268, 1.148, 23.643], [2.406, 0.829, 17.578], [7.382, 6.398, 23.358], [10.15, 8.154, 25.115], [3.349, 6.464, 19.536], [3.604, 2.898, 24.746], [4.854, 2.905, 23.161], [4.899, 4.653, 25.117], [4.9, 1.15, 25.116], [4.852, 6.408, 23.16], [4.381, 6.03, 15.418], [7.54, 6.353, 15.746], [9.938, 7.368, 16.92], [7.222, 8.326, 19.771], [4.786, 8.215, 17.626], [1.821, 6.57, 15.466], [1.032, 7.932, 16.289], [2.486, 1.191, 15.266], [8.731, 1.229, 21.216], [3.856, 9.645, 17.422], [8.508, 6.041, 17.262], [2.099, 4.884, 17.645], [8.876, 5.834, 19.157], [6.339, 1.338, 16.094], [0.664, 2.772, 19.337], [9.559, 4.714, 16.755], [8.454, 9.894, 19.628], [7.657, 7.832, 18.127], [3.043, 4.905, 16.098], [8.709, 4.595, 21.31], [4.453, 3.893, 16.655], [0.674, 9.257, 15.254], [3.209, 2.972, 19.499], [3.364, 9.54, 15.715], [7.271, 10.712, 14.968], [6.332, 6.55, 19.838], [8.0, 2.82, 10.683], [9.721, 2.511, 17.411]]}, "run_times": ["melt and quench of 2 cells with the learned potential PET-MAD, 64 runs (172 atoms): 2,232 to 5,396 s each on 4 vCPUs (AMD EPYC, Intel Xeon).", "r²SCAN relaxation, 128 runs (172 atoms): 120 to 1,000 s each on 16 vCPUs (AMD EPYC, Intel Xeon).", "HSE06 single point, 4 runs (172 atoms): 479 to 562 s each on 16 vCPUs (AMD EPYC)."]}